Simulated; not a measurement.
{"formula": "Sr5Ni2Bi", "space_group": "I4/mcm", "property": "electric field gradients and quadrupole couplings", "method": {"name": "r²SCAN", "program": "our DFT code", "known_error": "In our tests on 74 crystals, 83 quadrupole couplings of various elements lay typically 10% from the measured ones, and within 25% four times in five, though small ones can be far off."}, "notes": ["The gradients are for atoms at rest. Vzz is the tensor's principal value of largest size. A coupling is the size of eQVzz/h, for the isotope's tabulated quadrupole moment Q (Stone, IAEA, INDC(NDS)-0833, 2021, and for Bi arXiv:2503.19488). A site's number counts its element's sites in the structure's order. The gradients are calculated with harder PAW data than usual, which can change the gradients at elements other than Bi by about a tenth.", "Spin–orbit coupling is left out, which can move the gradients at and beside Bi. In our tests it moved some heavy elements' by next to nothing, and Bi's in Bi₂Se₃ by over half.", "The gradient at Ni is less sure than the known error says. In our repeats of gradients over 0.3 × 10²¹ V/m² that passed our other checks, our DFT code's and VASP's sizes differed by over a quarter at 17 of 48 sites of Ni and 12 of 44 of Ir, against 4% of all others."], "caution": "Some of these results are doubtful; see the notes after them.", "structure": {"cell": {"a": 8.254, "c": 15.589}, "sites": [["Sr", "4c", 0, 0, 0], ["Sr", "16l", 0.1727, 0.6727, 0.134], ["Ni", "8h", 0.4015, 0.9015, 0], ["Bi", "4a", 0, 0, 0.25]], "relaxed_in": "r²SCAN", "starting_structure": "a calculated one, made by putting other elements into a structure from the Materials Project or the Crystallography Open Database and relaxing it with the learned potential PET-OMat"}, "values": {"sites": {"Sr1": {"Vzz_1e21_V_per_m2": 5.78, "asymmetry": 0.0, "isotope": "87Sr", "quadrupole_coupling_size_MHz": 42.6, "highest_NQR_line_MHz": 7.1}, "Sr2": {"Vzz_1e21_V_per_m2": -3.02, "asymmetry": 0.05, "isotope": "87Sr", "quadrupole_coupling_size_MHz": 22.2, "highest_NQR_line_MHz": 3.71}, "Ni": {"Vzz_1e21_V_per_m2": 1.95, "asymmetry": 0.62, "isotope": "61Ni", "quadrupole_coupling_size_MHz": 7.62, "highest_NQR_line_MHz": 4.05}, "Bi": {"Vzz_1e21_V_per_m2": 9.3, "asymmetry": 0.0, "Vzz_axis": "along c (towards a neighbouring Sr)", "isotope": "209Bi", "quadrupole_coupling_size_MHz": 94.9, "highest_NQR_line_MHz": 15.8}}}, "ground_state": {"method": "r²SCAN", "program": "our DFT code", "energy_above_hull_meV_per_atom": 98, "magnetic_order": "none"}, "notes_on_the_results": {"notes": ["By Löwdin's projections, Bi's p orbital along the axis of Vzz holds 1.28 electrons, and the two across it 1.33 each on average. These counts move charge from anions to cations, so they compare only between sites with like neighbours, and to about 0.03 electron. In our tests an imbalance of under 0.2 electron followed the gradient poorly.", "At Sr1, Sr2 and Ni, a coarser mesh of k-points may change the gradient by up to a quarter, or by 0.04 × 10²¹ V/m² where it is small.", "The remaining notes are on the crystal's structure and ground state.", "No moments are counted, by the atomic spheres and the net moment, but the run that gives the ground state's energy is spin-polarised, which the real crystal may not be. Its spin density's absolute value adds up to 0.10 μB per atom. Other results here may be for a state without spin."]}, "run_times": {"this_property": ["Our DFT code, r²SCAN single point with electric field gradients, 2 runs (16 atoms, 800 eV cutoff): 26 s (200 k-points) and 54 s (392 k-points) on 16 vCPUs (AMD EPYC).", "Our DFT code, r²SCAN single point (16 atoms, 200 k-points, spin-polarised): 1.8 min on 16 vCPUs (AMD EPYC).", "Together these used 50 vCPU-minutes."]}}